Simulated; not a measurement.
{"formula": "Sr2Fe(PO4)3", "space_group": "C2/c", "property": "orbital make-up of the electronic states", "method": {"name": "r²SCAN+U (U = 2.5 eV on Fe), with Löwdin's projections of the states", "program": "our DFT code", "known_error": "In our tests on eleven compounds of Cr to Ni, VASP's U, which acts on other orbitals than our DFT code's, gave the d states 1 to 9 points more of the valence edge, in one made the lowest empty state another band's, and moved the d states' centre up by up to 0.4 eV and the anion's p down by up to 0.6 in the five where those were compared, while another choice of orbitals often changes a share by 10 to 60% of itself."}, "notes": ["Our DFT code projects the states on free atoms' orbitals, made orthogonal by Löwdin's method, and our own script averages over energy, so counts and shares are approximate.", "A shell's centre is the mean energy of the middle 80% of its filled states, over all its element's atoms, and its marks are the means around their 10% and 90% points. Its count includes its share of the bonds, so a formally empty shell has one too.", "What a shell has below the lowest energy that is counted, as in the 2s bands of N, O and F, is left out, so its count can be short.", "Energies are from the valence-band top, and states are counted down to −12 eV. A shell may have gaps between its marks, so its centre is a mean and needn't be a level. Weight in a distant band can pull a mark far out, and the centre too.", "The U lowers the filled states of the shell that it acts on and raises the empty ones, so these figures depend on its size.", "The shares of the highest filled and the lowest empty state are means over any states that are degenerate with them. Those within 0.3 eV can differ, since a flatter band nearby can outweigh that state.", "The rest of the states lies in shells that aren't named, such as most elements' outer s, or in no orbital, as between the atoms. Most metals' empty p shells aren't projected on, so their neighbours' counts and shares take in part of that weight.", "The empty d shell of Sr is projected on for the shares, and not for the counts.", "The d shell of Sr is wide enough to take in part of the neighbours' states, so its weight in the filled states can be too high.", "The remaining notes are on the crystal's structure and ground state.", "In our tests on oxides, the gap in r²SCAN with a U missed measured ones by 0.5 eV on average, and was about as often too wide as too narrow.", "r²SCAN+U can choose the wrong magnetic order, or give one to a crystal that really has none."], "structure": {"cell": {"a": 11.135, "b": 11.469, "c": 8.884, "beta": 125.44}, "sites": [["Sr", "8f", 0.2028, 0.0391, 0.2959], ["Fe", "4c", 0.25, 0.25, 0], ["P", "4e", 0, 0.5198, 0.25], ["P", "8f", 0.0578, 0.1944, 0.5459], ["O", "8f", 0.0664, 0.4439, 0.172], ["O", "8f", 0.0887, 0.0887, 0.4681], ["O", "8f", 0.1111, 0.198, 0.0545], ["O", "8f", 0.1136, 0.3095, 0.5191], ["O", "8f", 0.136, 0.4078, 0.8938], ["O", "8f", 0.1328, 0.173, 0.7546]], "relaxed_in": "r²SCAN+U (U = 2.5 eV on Fe)", "starting_structure": "a calculated one from the Materials Project"}, "values": {"filled_shells": {"Fe 3d": {"electrons_per_atom": 5.6, "centre_eV": -5.89, "lower_mark_eV": -7.9, "upper_mark_eV": -2.1}, "P 3p": {"electrons_per_atom": 1.0, "centre_eV": -4.71, "lower_mark_eV": -6.3, "upper_mark_eV": -2.4}, "O 2p": {"electrons_per_atom": 5.0, "centre_eV": -2.61, "lower_mark_eV": -6.1, "upper_mark_eV": -0.4}}, "shares_within_0.3_eV_of_the_valence_band_top_percent": {"O 2p": 94, "Fe 3d": 3, "Sr 4d": 1, "the rest": 2}, "shares_within_0.3_eV_of_the_conduction_band_bottom_percent": {"O 2p": 93, "P 3p": 1, "Fe 3d": 1, "Sr 4d": 1, "the rest": 4}, "shares_of_the_highest_filled_state_percent": {"O 2p": 90, "Fe 3d": 7, "Sr 4d": 1, "the rest": 2}, "shares_of_the_lowest_empty_state_percent": {"O 2p": 92, "P 3p": 1, "Fe 3d": 1, "Sr 4d": 1, "the rest": 4}}, "ground_state": {"method": "r²SCAN+U", "program": "our DFT code", "energy_above_hull_meV_per_atom": 133, "magnetic_order": "antiferromagnetic"}, "run_times": {"this_property": ["Our DFT code, r²SCAN+U single point with density of states, 2 runs (72 atoms, 48 k-points, 210-point k-mesh for the density of states, spin-polarised): 7.1 to 9.1 min each on 16 vCPUs (AMD EPYC).", "Of these, the runs added for the analysis of the shells (methods run: r²SCAN+U) used 2.4 vCPU-hours.", "Of these, the runs added for the analysis of the band edges (methods run: r²SCAN+U) used 1.9 vCPU-hours.", "A calculation may also rest on runs that weren't added for it."]}}